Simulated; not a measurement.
{"formula": "Sr2GeO4", "space_group": "Pna2_1", "property": "Pockels effect", "method": {"name": "r²SCAN perturbation theory for χ⁽²⁾, the Raman tensors, the Born charges and the vibrations at Γ, in a clamped cell at 0 K and at low optical frequency", "program": "The DFT code, with our own scripts for combining those by Veithen, Gonze and Ghosez's formula", "known_error": "In our tests on ten bulk crystals with gaps over 1.5 eV in r²SCAN, a main entry was typically 16% from the measured one and 0.6 to 1.3 times it, but three or four times off against films of AlN and GaN, and other entries were rougher."}, "notes": ["r is in Voigt's notation, with x, y and z along a, b and c. Symmetry gives the entries that aren't listed, and all change sign in the inverted crystal.", "Each largest value is over all polarisations of the light and directions of the field. The field's sense, which isn't given, is the one that makes r positive, and its parts' signs follow that.", "A field E changes the refractive index n by −n³rE/2.", "The remaining notes are on the crystal's structure and ground state.", "The gap in r²SCAN is typically 20 to 30% too narrow, by our tests."], "values": {"largest_r_pm_per_V": 0.52, "largest_n3r_pm_per_V": 2.98, "largest_n3r_over_the_permittivity_along_the_field_pm_per_V": 0.25, "of_the_largest_r": {"light_polarised": "along c", "field": "along c", "electrons_part_pm_per_V": 0.01, "ions_part_pm_per_V": 0.51, "clamped_permittivity_along_the_field": 12.1, "vibrations_that_give_most": [{"frequency_cm-1": 94, "part_pm_per_V": 0.44, "kinetic_energy": "84% on Sr"}, {"frequency_cm-1": 131, "part_pm_per_V": 0.29, "kinetic_energy": "62% on Sr, 24% on O and 14% on Ge"}]}, "r_pm_per_V": {"r33": 0.52, "r13": -0.42, "r42": -0.16, "r23": -0.13, "r51": 0.01}, "electrons_parts_pm_per_V": {"r33": 0.01, "r13": -0.05, "r42": 0.02, "r23": 0.02, "r51": -0.05}, "ions_parts_pm_per_V": {"r33": 0.51, "r13": -0.37, "r42": -0.18, "r23": -0.14, "r51": 0.05}, "refractive_indices_for_light_polarised": {"along a": 1.807, "along b": 1.793, "along c": 1.789}}, "structure": {"cell": {"a": 14.306, "b": 5.877, "c": 9.936}, "sites": [["Sr", "4a", 0.0442, 0.2237, 0], ["Sr", "4a", 0.1209, 0.203, 0.3672], ["Sr", "4a", 0.1286, 0.728, 0.7721], ["Sr", "4a", 0.2035, 0.7088, 0.142], ["Ge", "4a", 0.0207, 0.2723, 0.6536], ["Ge", "4a", 0.2355, 0.7188, 0.486], ["O", "4a", 0.005, 0.0458, 0.7651], ["O", "4a", 0.0301, 0.4782, 0.2221], ["O", "4a", 0.0433, 0.7865, 0.0051], ["O", "4a", 0.1232, 0.82, 0.5186], ["O", "4a", 0.1364, 0.3313, 0.6134], ["O", "4a", 0.2025, 0.1444, 0.135], ["O", "4a", 0.2038, 0.4652, 0.9305], ["O", "4a", 0.2478, 0.5074, 0.3624]], "relaxed_in": "r²SCAN", "starting_structure": "a calculated one from the Materials Project"}, "ground_state": {"method": "r²SCAN", "program": "dft", "energy_above_hull_meV_per_atom": 0, "magnetic_order": "none"}, "notes_on_the_results": {"notes": ["The electrons' response keeps r²SCAN's own gap, which is about 4.5 eV on its k-mesh, though a mesh can miss the band edges. The cell is clamped, as above its acoustic resonances, so the part that a piezoelectric strain adds is left out.", "An assumed error of 0.06 eV/Å² in the force constants could change the largest r by about 0.06 pm/V.", "The product n³r is largest for about the same light and field as r.", "The ratio of n³r to the clamped permittivity along the field is largest for about the same light and field as r."]}, "run_times": {"this_property": ["r²SCAN DFPT Raman tensors and χ⁽²⁾ with their ground state (56 atoms, 4 k-points, 24-point k-mesh for the density and further k-points of its own for the field's response): 6.7 min on 16 vCPUs (Intel Xeon).", "r²SCAN DFPT Γ-point phonons, permittivity and Born charges with their ground state (56 atoms, 12 k-points, further k-points of its own for the field's response): 6.8 min on 16 vCPUs (AMD EPYC).", "Together these used 3.6 vCPU-hours."]}}